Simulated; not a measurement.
{"formula": "CoRu", "space_group": "Pmma", "property": "phonon spectrum", "method": {"name": "harmonic phonons by finite displacements in r²SCAN", "program": "The DFT code for the forces and phonopy 4.13 for the interpolation, with our own scripts for the force constants and sums", "known_error": "In our tests on crystals that r²SCAN makes magnetic metals, the highest optical frequency at Γ, without any longitudinal shift, was typically 4% from the measured one and at worst 19% (12 crystals), but it gave a stable ferromagnet (hcp Co) a large imaginary mode in two programs."}, "notes": ["Those differ slightly, which adds to the error of any difference between the runs, and can by itself fail a check.", "The force constants are from frozen waves at 15 distinct wavevectors, on a superlattice that is at least 10 Å across.", "The electrons are smeared by 0.15 eV, which weakens any anomaly that comes from the Fermi surface.", "The sums over the modes are given whether or not the crystal survives to each temperature, and leave out anharmonicity, thermal expansion, the electrons' part and the spins' part.", "The k-points can move a metal's low modes far: in our tests a denser mesh raised one by half in one metal, and made a large imaginary one real in another.", "An instability that the Fermi surface causes between the calculated wavevectors could be missed, as could a weak one to a uniform strain.", "The Debye temperature is that of a Debye spectrum with the same mean frequency, and can lie far from the usual one, which rests on the sound waves.", "The dispersion's lines are in the reciprocal axes of the conventional cell, and run from Γ up to the wave that doubles the primitive cell. A point with * is interpolated, which is least sure for the lowest branches, and can make a real mode imaginary.", "Wavevectors q are in the reciprocal axes of the conventional cell.", "The remaining notes are on the crystal's structure and ground state.", "r²SCAN puts the magnetic metals Cr, Fe and Co too low in energy beside many of their compounds, so one that has been made can seem unstable, most of all where that element is among its competing phases.", "r²SCAN can give a metal moments that are too large, or that the real one lacks, and can choose the wrong order."], "structure": {"cell": {"a": 4.134, "b": 2.654, "c": 4.422}, "sites": [["Co", "2e", 0.25, 0, 0.1644], ["Ru", "2f", 0.25, 0.5, 0.6747]], "relaxed_in": "r²SCAN", "starting_structure": "an ordered model of a disordered alloy, made by putting other elements into a structure from the Materials Project or the Crystallography Open Database and relaxing it with the learned potential PET-OMat"}, "values": {"has_imaginary_modes": false, "highest_frequency_cm-1": 277, "optical_frequencies_at_gamma_cm-1": [144, 155, 177, 191, 210, 232, 244, 260, 261], "frequencies_at_zone_boundary_cm-1": {"q = (0, 0, 1/2)": [100, 115, 115, 133, 172, 209, 213, 214, 238, 242, 253, 254], "q = (1/2, 0, 0)": [104, 104, 123, 123, 163, 163, 194, 194, 224, 224, 274, 274], "q = (0, 1/2, 1/2)": [126, 139, 150, 188, 197, 201, 209, 231, 232, 237, 238, 261], "q = (1/2, 1/2, 0)": [138, 138, 148, 148, 200, 200, 243, 243, 248, 248, 260, 260], "q = (1/2, 1/2, 1/2)": [149, 149, 151, 151, 172, 172, 196, 196, 251, 251, 277, 277], "q = (1/2, 0, 1/2)": [150, 150, 160, 160, 193, 193, 195, 195, 228, 228, 268, 268], "q = (0, 1/2, 0)": [158, 166, 195, 197, 198, 205, 207, 228, 236, 237, 239, 254]}, "dispersion_cm-1": {"(ζ, 0, 0)": {"ζ = 0": [0, 0, 0, 144, 155, 177, 191, 210, 232, 244, 260, 261], "ζ = 1/8*": [26, 32, 68, 148, 148, 168, 187, 210, 225, 249, 260, 262], "ζ = 1/4*": [55, 64, 128, 134, 155, 155, 177, 208, 209, 253, 264, 265], "ζ = 3/8*": [83, 94, 119, 146, 153, 170, 181, 199, 203, 244, 270, 272], "ζ = 1/2": [104, 104, 123, 123, 163, 163, 194, 194, 224, 224, 274, 274]}, "(0, ζ, 0)": {"ζ = 0": [0, 0, 0, 144, 155, 177, 191, 210, 232, 244, 260, 261], "ζ = 1/8*": [51, 58, 85, 153, 158, 179, 198, 214, 226, 239, 257, 257], "ζ = 1/4": [100, 112, 147, 170, 174, 184, 214, 216, 223, 234, 248, 254], "ζ = 3/8*": [140, 151, 181, 193, 198, 202, 208, 218, 223, 240, 240, 256], "ζ = 1/2": [158, 166, 195, 197, 198, 205, 207, 228, 236, 237, 239, 254]}, "(0, 0, ζ)": {"ζ = 0": [0, 0, 0, 144, 155, 177, 191, 210, 232, 244, 260, 261], "ζ = 1/8*": [30, 37, 61, 142, 164, 172, 194, 211, 234, 244, 259, 260], "ζ = 1/4*": [59, 70, 115, 136, 160, 184, 202, 213, 238, 245, 256, 258], "ζ = 3/8*": [85, 96, 127, 144, 155, 202, 209, 214, 239, 243, 254, 255], "ζ = 1/2": [100, 115, 115, 133, 172, 209, 213, 214, 238, 242, 253, 254]}}, "density_of_states": {"bin_width_cm-1": 20, "percent_of_modes": [0, 0, 0, 1, 2, 4, 8, 13, 10, 12, 14, 13, 13, 9]}, "mean_frequency_cm-1": 195, "mean_frequency_by_element_cm-1": {"Co": 206, "Ru": 184}, "debye_temperature_of_the_mean_frequency_K": 374, "widest_gap_cm-1": 0, "zero_point_energy_meV_per_atom": 36.2, "vibrational_free_energy_meV_per_atom": {"50 K": 36, "100 K": 34, "200 K": 20, "298 K": -5, "600 K": -123, "1000 K": -338}, "vibrational_entropy_J_per_K_mol_atoms": {"50 K": 1.3, "100 K": 7.2, "200 K": 19.6, "298 K": 28.4, "600 K": 45.1, "1000 K": 57.7}, "isochoric_heat_capacity_J_per_K_mol_atoms": {"50 K": 4.0, "100 K": 13.6, "200 K": 21.1, "298 K": 23.1, "600 K": 24.5, "1000 K": 24.8}, "isochoric_specific_heat_at_298_K_J_per_g_K": 0.289, "mean_on_site_force_constant_N_per_m": {"Co": 155, "Ru": 216}, "rms_displacement_along_one_axis_at_298_K_Å": {"Co": 0.064, "Ru": 0.056}, "rms_displacement_along_one_axis_at_0_K_Å": {"Co": 0.039, "Ru": 0.032}, "rms_displacement_by_axis_at_298_K_Å": {"Co": {"a": 0.063, "b": 0.068, "c": 0.06}, "Ru": {"a": 0.057, "b": 0.054, "c": 0.057}}}, "ground_state": {"method": "r²SCAN", "program": "dft", "energy_above_hull_meV_per_atom": 183, "magnetic_order": "antiferromagnetic"}, "notes_on_the_results": {"notes": ["The zone's boundary is listed only where a wave doubles the cell. The softest mode there has 77% of its kinetic energy on Ru and 23% on Co, and moves the atoms mostly along a. Ru moves furthest.", "The spectrum has no gap wider than 6 cm⁻¹.", "The forces are those of its calculated antiferromagnetic order at 0 K."]}, "run_times": {"this_property": ["r²SCAN single point, 22 runs (spin-polarised): from 19 s (8 atoms, 1,536 k-points) to 1.9 min (16 atoms, 768 k-points) on 16 vCPUs (AMD EPYC), summing to 31 min.", "r²SCAN single point, 20 runs (32 atoms, 384 k-points, spin-polarised): 2.8 to 11 min each on 32 vCPUs, summing to 82 min.", "r²SCAN single point (32 atoms, 384 k-points, spin-polarised): 21 min on 32 vCPUs (AMD EPYC).", "phonopy, phonon spectrum and thermal properties from given force constants (4 atoms): 2 s on 4 vCPUs (AMD EPYC).", "phonopy, phonon density of states from given force constants (4 atoms): 2 s on 4 vCPUs (AMD EPYC).", "phonopy, phonon dispersion from given force constants (4 atoms): 1 s on 4 vCPUs (AMD EPYC).", "Together these used 63 vCPU-hours."]}}